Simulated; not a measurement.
{"formula": "K2MgCl4", "space_group": "I4/mmm", "property": "band gap", "method": {"name": "HSE06, without phonons or spin–orbit coupling, but for the values that name the coupling", "program": "our DFT code"}, "notes": ["Coordinates of k are in the reciprocal axes of the conventional cell."], "caution": "The crystal's structure or ground state is in some doubt; see the notes after the results.", "structure": {"cell": {"a": 4.896, "c": 15.502}, "sites": [["K", "4e", 0, 0, 0.3583], ["Mg", "2a", 0, 0, 0], ["Cl", "4c", 0, 0.5, 0], ["Cl", "4e", 0, 0, 0.1612]], "relaxed_in": "r²SCAN+rVV10", "starting_structure": "a calculated one from the Materials Project"}, "values": {"band_gap_eV": 6.38, "gap_type": "indirect", "valence_top_at": "zone-boundary point k = (0.5, 0.5, 0)", "conduction_bottom_at": "Γ", "least_direct_gap_eV": 6.63, "least_direct_gap_at": "Γ", "band_gap_with_spin_orbit_eV": 6.37}, "ground_state": {"method": "r²SCAN+rVV10", "program": "our DFT code", "energy_above_hull_meV_per_atom": 14, "band_gap_eV": 5.69, "magnetic_order": "none"}, "notes_on_the_results": {"notes": ["The gap with spin–orbit coupling is HSE06's, less the 0.01 eV that the coupling takes from the gap in r²SCAN on this structure.", "The remaining notes are on the crystal's structure and ground state.", "Only estimates put some other structures of this formula higher, so one may still be lower. They rest partly on a stored DFT result in ABINIT's r²SCAN, shifted by a fit to the scale of our DFT code's r²SCAN+rVV10, and partly on a structure that a learned potential relaxed, and DFT didn't."], "on_the_method": {"known_error": "In our tests on 19 halides to which it gave over 6 eV, HSE06 was 2 eV narrower than the measured gap on average."}}, "run_times": {"this_property": ["Our DFT code, HSE06 single point with band energies (7 atoms, 32 k-points, bands at 3 k-points): 9 s on 16 vCPUs (AMD EPYC).", "Our DFT code, r²SCAN single point, 2 runs (7 atoms): 5 s (75 k-points) and 8 s (243 k-points) on 4 vCPUs (AMD EPYC).", "Our DFT code, r²SCAN single point with band energies, 2 runs (7 atoms, 75 k-points): 6 s (bands at 7 k-points) and 8 s (bands at 39 k-points) on 4 vCPUs (AMD EPYC).", "Our DFT code, r²SCAN+SOC single point with band energies (7 atoms, 75 k-points, with a search for the band edges over many further k-points): 7 s on 16 vCPUs (AMD EPYC).", "Together these used 6.1 vCPU-minutes.", "Of these, the runs added for a study of the band edges with spin–orbit coupling (methods run: r²SCAN, r²SCAN+SOC) used 3.7 vCPU-minutes.", "A calculation may also rest on runs that weren't added for it."]}}